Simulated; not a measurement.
{"property": "formation energy and charge levels of a defect in a 2D semiconductor or insulator", "host": "monolayer ZrS₂ (1T)", "formula": "ZrS2", "defect": "Cl on a site of S", "symbol": "Cl_S", "series": ["Atoms on a site of S, in monolayer ZrS₂, with what is put in changing", "Monolayers with Cl on the site of an anion, with the host changing"], "method": "Plane-wave PAW DFT in our DFT code, on a free-standing monolayer that repeats only in its plane, with no symmetry and no vibrations. r²SCAN+rVV10 made 42 rough relaxations in a cell of 36 sites at one k-point, from different sites, remade bonds, random moves and net spins, and from the lowest neutral shapes among 120 relaxations in the learned potential PET-MAD and in another. r²SCAN+rVV10 relaxed the lowest few at each charge in the main cell of 108 sites at Γ, and HSE06, which has no dispersion here, relaxed the lowest few of those, and each charge's shape at the next. r²SCAN+rVV10 also tried HSE06's lowest. rev-vdW-DF2 relaxed only r²SCAN+rVV10's lowest, or failing that HSE06's. Each of these three functionals has its own lattice, which is held. Forces were brought under 0.025 eV/Å. The charges from −2 to +2 were tried. The screened hybrid is a single point on HSE06's structure. It is r²SCAN with a share of exact exchange that follows the sheet's calculated screening, from 9% at short range to 100% at long range. Spin–orbit coupling is only in the values that name it, which are single points with any moment along the normal. Each listed charge's lowest state in the main cell was tested by our DFT code's search for lower electronic states. A charged cell is corrected to a lone defect by our own form of the dielectric-slab correction (after Komsa and others, Phys. Rev. X 4, 031044), with r²SCAN+rVV10's static polarisabilities and the far atoms' potentials.", "lab_check_and_known_error": "This kind missed its lab check for levels, sites and ionisation energies, and passed it for the type of doping. The levels were measured by tunnelling in Mo and W dichalcogenides on substrates, while these sheets are free, and are themselves uncertain by 0.1 to 0.35 eV. With spin–orbit shifts added, HSE06's one-electron levels missed 21 measured depths by 0.30 eV on average (14% of the gap, against a mark of 10%), mostly by being shallower, and ordered 87% of clearly different pairs rightly. Its charge transition levels missed 12 by 0.29 eV (15%), the screened hybrid's by 0.27 (14%), and both ordered only 55% rightly. HSE06 had the measured type of doping in 24 of 26 cases, and the site, shape or spin in 10 of 14, some of them measured on thicker crystals, and two hosts' ionisation energies missed by 3% on average. Before doubtful measurements were set aside those were 25 of 29, 10 of 15 and, for three hosts, 6%. No formation energy was checked against a measurement. In r²SCAN+rVV10, and mostly in Mo and W dichalcogenides, a cell about twice as large moved formation energies and levels by 0.02 eV on average (under 1% of the mean energy or gap), though a shallow carrier's can move by 0.2. In that functional VASP repeated 49 formation energies to 0.02 eV on average (0.7% of their mean size), and 99 levels to under 0.01 eV (0.3% of the gap). In 59 cases from across this kind, a search with three times the starts found an HSE06 state that was over 0.1 eV lower (4% of a typical gap) at 10 of 195 charges, by up to 0.85 eV, though at none in a Mo or W dichalcogenide.", "definitions": "A defect counts as named while its guests stay near their sites and no other atom leaves its own by most of a bond. Other defects of the same atoms, such as swaps, weren't searched in full. Charge transition levels are thermodynamic, between the lowest shapes and spins found at each charge, and include the weakly screened energy of charging a sheet in vacuum. Of the band gaps, only the screened hybrid's and G₀W₀'s have that energy too, so a level just beyond another method's edge (a negative depth) can be inside a free sheet's gap. The screened hybrid's depths can be a few tenths of an eV too large, as its gap is mostly wider than G₀W₀'s and lacks spin–orbit coupling. A substrate or a dielectric would narrow the gap, and make donors and acceptors shallower. A carrier spreads over the cell if its mean weight on the outer half of the atoms is over 60% of that on all. A charge that is only such a carrier isn't counted, and a method that doesn't hold a charge has no value for its levels. A defect that is positive at mid-gap acts as a donor, and one that is negative as an acceptor, while a neutral one may still be a deep trap. There two charges are given where a level lies within 0.1 eV, and a neutral defect's spread carrier counts as given up. The screening length is 2π times the in-plane polarisability. One-electron levels are Kohn–Sham eigenvalues above that method's valence band, aligned by the far atoms with no charge correction. They're among the ten bands on either side of the last filled one, less those that spread over the cell. Without spin or spin–orbit coupling each holds two electrons. HSE06's solid reservoirs have r²SCAN+rVV10's cells, which are scaled to its own minimum unless they hold layers, chains or molecules. In a limit that is rich in one of the host's elements, the monolayer sets the other's, and no further compound is considered. A method in which the monolayer is unstable against its elements has no such limits. Heights count from the bent sheet, and nearest atoms are in Å from the defect's middle, with z along the normal. Moments are Hirshfeld's. A small v is a vacancy.", "notes": ["At the charge +2, r²SCAN+rVV10 didn't hold a further hole at the defect.", "At the charge -1, r²SCAN+rVV10 didn't hold a further electron at the defect.", "At the charge -2, r²SCAN+rVV10 didn't hold a further electron at the defect."], "host_values": {"lattice_constants_Å": {"HSE06": [3.678], "r²SCAN+rVV10": [3.678], "rev-vdW-DF2": [3.664]}, "bonds_in_HSE06_Å": {"Zr–S": [2.56]}, "band_gap_eV": {"HSE06": 2.05, "screened hybrid": 2.86, "r²SCAN+rVV10": 1.54, "rev-vdW-DF2": 1.14, "r²SCAN+rVV10 with spin–orbit coupling": 1.49, "G₀W₀ from r²SCAN, on HSE06's structure": 2.77}, "valence_band_from_the_vacuum_eV": {"HSE06": -7.11, "screened hybrid": -7.51, "r²SCAN+rVV10": -6.8, "rev-vdW-DF2": -6.59, "r²SCAN+rVV10 with spin–orbit coupling": -6.76}, "static_screening_length_in_r²SCAN+rVV10_Å": 122.3, "carriers_trapped_by_the_perfect_sheet": {"about": "In the same cells and methods, the sheet with no defect was searched for a pair of holes or of electrons that traps itself, from joined atoms and broken bonds, and in HSE06 for a single carrier, from a few distortions. A positive depth means that they are lower trapped than in the band, and a negative one that the state is metastable. No barrier to trapping was calculated, and none of this was checked against a measurement.", "states": [{"carriers": "two holes", "structure_in_HSE06": "Of the host's atoms, these have drawn together: S–S from 3.68 to 2.08 Å. Of the host's atoms, these have drawn apart: S–Zr from 2.56 to 3.67 Å (×2). The sheet bends by 0.3 Å across the cell.", "transition": "(+2/0)", "above_the_valence_band_eV": {"HSE06": -0.04, "screened hybrid": 0.24, "r²SCAN+rVV10": -0.44}}]}, "formation_energy_eV_per_formula_unit": {"HSE06": -5.29, "r²SCAN+rVV10": -5.19, "rev-vdW-DF2": -4.7}}, "formation_energy_when_neutral_eV": {"caution": "Some of these results are doubtful; see the notes after them.", "from Cl₂ gas and α-S": {"HSE06": -0.12, "r²SCAN+rVV10": -0.52, "rev-vdW-DF2": -0.6}, "on the two limits": "They are lower bounds, since a guest's own compounds with the host's elements may form first, which can raise them by several eV.", "Zr-rich, with Cl from Cl₂ gas": {"HSE06": -2.76, "r²SCAN+rVV10": -3.12, "rev-vdW-DF2": -2.95}, "S-rich, with Cl from Cl₂ gas": {"HSE06": -0.12, "r²SCAN+rVV10": -0.52, "rev-vdW-DF2": -0.6}, "notes_on_the_results": {"caution": ["A carrier spreads over the cell, so this value depends on the cell's size. In r²SCAN+rVV10 it moves by +0.09 eV from Γ to the zone's boundary."]}}, "charge_with_the_Fermi_level_at_mid_gap": {"HSE06": "+1", "screened hybrid": "+1", "r²SCAN+rVV10": "+1", "rev-vdW-DF2": "+1"}, "charges_stable_within_the_gap": {"HSE06": [1, 0], "screened hybrid": [1, 0]}, "charge_transition_levels": [{"transition": "(+1/0)", "caution": "Some of these results are doubtful; see the notes after them.", "from_the_vacuum_eV": {"HSE06": -5.3, "screened hybrid": -5.3, "r²SCAN+rVV10": -5.47, "rev-vdW-DF2": -5.65, "r²SCAN+rVV10 with spin–orbit coupling": -5.47}, "above_the_valence_band_eV": {"HSE06": 1.81, "screened hybrid": 2.21, "r²SCAN+rVV10": 1.33, "rev-vdW-DF2": 0.94, "r²SCAN+rVV10 with spin–orbit coupling": 1.29}, "below_the_conduction_band_eV": {"HSE06": 0.24, "screened hybrid": 0.65, "r²SCAN+rVV10": 0.2, "rev-vdW-DF2": 0.2, "r²SCAN+rVV10 with spin–orbit coupling": 0.2}, "notes_on_the_results": {"caution": ["A carrier spreads over the cell, so this is a shallow, band-like level whose depth is mostly set by the cell's size, above all in the screened hybrid. In r²SCAN+rVV10 it moves by +0.07 eV from Γ to the zone's boundary."]}}], "agreement_of_the_methods": "HSE06, r²SCAN+rVV10 and rev-vdW-DF2 agree on the sign of the formation energy from the elements, and span 0.48 eV, or 80% of the largest. HSE06, screened hybrid, r²SCAN+rVV10 and rev-vdW-DF2 agree on its charge at mid-gap. From the vacuum, the 4 functionals' (+1/0) levels span 0.35 eV, or 17% of HSE06's gap.", "states": [{"charge": 1, "method": "HSE06", "net_spin_μB": 0, "structure": "One Cl lies on a site of S, with 3 Zr at 2.73 Å.", "Bader_charges_e": ["Cl -0.72"], "one_electron_levels_in_the_gap_eV": {"HSE06": [], "r²SCAN+rVV10 with spin–orbit coupling": []}, "charge_correction_eV": 0.44, "nearest_atoms": ["Cl 0.00 0.00 1.35", "Zr 0.00 -2.25 -0.20", "Zr 1.95 1.13 -0.20", "Zr -1.95 1.13 -0.20", "S 0.00 2.11 -1.51", "S 1.83 -1.05 -1.51", "S -1.83 -1.06 -1.51", "S -1.83 3.14 1.35", "S -1.80 -3.15 1.35", "S 1.80 -3.15 1.35", "S 3.63 0.02 1.35", "S 1.83 3.14 1.35", "S -3.63 0.01 1.35"]}, {"charge": 0, "method": "HSE06", "net_spin_μB": 1, "structure": "One Cl lies on a site of S, with 3 Zr at 2.73 Å.", "Bader_charges_e": ["Cl -0.73"], "electrons_spread_over_the_cell": 1, "one_electron_levels_in_the_gap_eV": {"HSE06": [], "r²SCAN+rVV10 with spin–orbit coupling": []}, "nearest_atoms": ["Cl 0.00 0.00 1.37", "Zr 0.00 -2.25 -0.17", "Zr 1.96 1.13 -0.17", "Zr -1.96 1.13 -0.17", "S 1.83 -1.05 -1.50", "S 0.00 2.11 -1.49", "S -1.83 -1.05 -1.50", "S 1.81 -3.15 1.36", "S -1.81 -3.15 1.36", "S -1.83 3.14 1.36", "S 3.64 0.02 1.36", "S 1.83 3.14 1.36", "S -3.64 0.02 1.36"]}], "run_times": ["r²SCAN+rVV10 single point in our DFT code (36 atoms): 11 s on 4 vCPUs (AMD EPYC).", "r²SCAN+rVV10 rough relaxations of the search, up to eight in turn, in our DFT code, 12 runs (36 atoms): 25 to 607 s each on 4 vCPUs (AMD EPYC, Intel Xeon).", "relaxations with a learned potential, and not DFT (36 atoms): 6 s on one shared H100.", "relaxations with the learned potential PET-MAD, and not DFT (36 atoms): 80 s on 16 vCPUs (AMD EPYC).", "r²SCAN+rVV10 single point in our DFT code, 4 runs (108 atoms): 29 to 100 s each on 16 vCPUs (AMD EPYC).", "r²SCAN+rVV10 relaxation in our DFT code, 5 runs (108 atoms): 61 to 449 s each on 16 vCPUs (AMD EPYC, Intel Xeon).", "HSE06 single point in our DFT code (108 atoms): 15 s on one H200.", "HSE06 relaxation in our DFT code, 2 runs (108 atoms): 19 to 25 s each on one H200.", "HSE06 search for a lower electronic state in our DFT code, 2 runs (108 atoms): 34 to 38 s each on one H200.", "r²SCAN+rVV10 search for a lower electronic state in our DFT code, 2 runs (108 atoms): 168 to 204 s each on 16 vCPUs (AMD EPYC).", "screened hybrid single point in our DFT code (108 atoms): 24 s on one H100.", "screened hybrid single point with a search for a lower electronic state in our DFT code, 2 runs (108 atoms): 38 to 103 s each on one H200.", "rev-vdW-DF2 single point in our DFT code (108 atoms): 21 s on 16 vCPUs (AMD EPYC).", "rev-vdW-DF2 relaxation with a search for a lower electronic state in our DFT code, 2 runs (108 atoms): 38 to 104 s each on 16 vCPUs (AMD EPYC).", "r²SCAN+rVV10 spin–orbit single point in our DFT code (108 atoms): 16 s on one H200.", "r²SCAN+rVV10 spin–orbit single point with a search for a lower electronic state in our DFT code, 2 runs (108 atoms): 17 to 37 s each on one H200."]}